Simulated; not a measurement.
{"formula": "MgH2Se2O8", "space_group": "P2_1/c", "property": "lattice thermal conductivity", "of": {"temperature_K": 300}, "method": {"name": "the phonons' Boltzmann equation with three-phonon, four-phonon and isotope scattering, and wave-like tunnelling between branches, on forces from r²SCAN", "program": "The DFT code, and phono3py 4.13, with our own scripts for the force constants, the four-phonon rates and the isotopes' scattering", "known_error": "In our test of r²SCAN near 300 K on 44 crystals that are bonded in three dimensions, it lay typically 13% above single crystals' measured values and 50% above polycrystals', and one in ten was off by a factor of 2. None of those was a metal or a magnet, or held hydrogen. Our first tests had four-phonon rates from the quartic constants alone. With this record's method, on r²SCAN's or r²SCAN+rVV10's forces from the DFT code, 68 crystals' conductivities near 300 K lay a median of 12% above their measured values, and missed them by a factor of 1.3 on average. Most of those have no molecular ion."}, "notes": ["The conductivity is a mean over directions, for the perfect lattice as it is at 0 K, whether or not that survives to this temperature.", "The force constants were fitted to the forces in 70 randomly displaced supercells, with Born charges found by perturbation theory with r²SCAN.", "The strongest bonds set the cubic forces' share, which says little of a loosely held atom.", "The carriers' medians are weighted by the heat that each mode carries, and that of the free path needn't be the product of the other two. These medians follow whichever modes still carry the heat, so more scattering can raise them.", "Branches are counted from the lowest at each wavevector.", "The phonons' mesh has 225 wavevectors, and a listed mode's share of the heat is that of all its equivalent wavevectors together. The modes nearest Γ also stand for the longer waves that the mesh misses, so their shares, and those of the lowest frequencies, depend on the mesh.", "Tunnelling between branches is in the conductivity, and is left out of the shares of the heat and of the medians.", "Hydrogen's zero-point motion is large, and its effect on the force constants is left out. In our test, r²SCAN gave LiH 1.5 times its measured conductivity, and NaH 3 times a pressed pellet's.", "An element's sites are numbered in the order in which the structure lists them.", "Wavevectors q are in the reciprocal axes of the conventional cell.", "The remaining notes are on the crystal's structure and ground state.", "The gap in r²SCAN is typically 20 to 30% too narrow, by our tests."], "values": {"conductivity_W_per_m_K": 2.4, "conductivity_by_axis_W_per_m_K": {"a": 2.8, "b": 2.7, "c": 1.9}, "principal_conductivities_W_per_m_K": [1.8, 2.7, 2.8], "isotopically_pure_conductivity_W_per_m_K": 2.4, "conductivity_in_100_nm_grains_W_per_m_K": 2.0, "conductivity_by_axis_within_one_100_nm_grain_W_per_m_K": {"a": 2.2, "b": 2.3, "c": 1.6}, "frequency_below_which_heat_is_carried_in_100_nm_grains_cm-1": {"50%": 58, "90%": 221}, "percent_of_heat_by_the_lowest_three_branches_in_100_nm_grains": 57, "lattice_thermal_diffusivity_mm2_per_s": 1.1, "isochoric_heat_capacity_MJ_per_m3_K": 2.16, "heat_carriers": {"median_free_path_nm": 15, "median_speed_km_per_s": 2.1, "median_lifetime_ps": 6.1, "percent_of_heat_capacity_that_carries_half_the_heat": 1.3}, "frequency_below_which_heat_is_carried_cm-1": {"50%": 52, "90%": 176}, "percent_of_heat_by_frequency_cm-1": {"0 to 50": 48, "50 to 100": 33, "100 to 150": 8, "150 to 200": 3, "200 to 250": 2, "250 to 300": 1, "300 to 350": 2, "over 350": 4}, "percent_of_heat_by_branch": {"1": 21, "2": 24, "3": 20, "4": 4, "5": 5, "6": 3, "7 to 78": 24}, "modes_that_carry_the_most_heat": [{"branch": 3, "at": "q = (1/9, 0, 0)", "equivalent_wavevectors": 2, "frequency_cm-1": 36, "speed_km_per_s": 4.2, "lifetime_ps": 18, "percent_of_heat": 3.3}, {"branch": 3, "at": "q = (0, 1/5, 0)", "equivalent_wavevectors": 2, "frequency_cm-1": 43, "speed_km_per_s": 5.1, "lifetime_ps": 11, "percent_of_heat": 2.9}, {"branch": 2, "at": "q = (1/9, 1/5, 0)", "equivalent_wavevectors": 4, "frequency_cm-1": 31, "speed_km_per_s": 2.7, "lifetime_ps": 22, "percent_of_heat": 2.6}, {"branch": 3, "at": "q = (0, 0, 1/5)", "equivalent_wavevectors": 2, "frequency_cm-1": 31, "speed_km_per_s": 3.4, "lifetime_ps": 20, "percent_of_heat": 2.4}, {"branch": 2, "at": "q = (1/9, 0, −1/5)", "equivalent_wavevectors": 2, "frequency_cm-1": 25, "speed_km_per_s": 2.8, "lifetime_ps": 26, "percent_of_heat": 2.1}, {"branch": 3, "at": "q = (1/9, 0, −1/5)", "equivalent_wavevectors": 2, "frequency_cm-1": 36, "speed_km_per_s": 4.0, "lifetime_ps": 12, "percent_of_heat": 2.0}, {"branch": 1, "at": "q = (1/9, 0, −1/5)", "equivalent_wavevectors": 2, "frequency_cm-1": 22, "speed_km_per_s": 2.4, "lifetime_ps": 34, "percent_of_heat": 2.0}, {"branch": 2, "at": "q = (1/9, 0, 0)", "equivalent_wavevectors": 2, "frequency_cm-1": 25, "speed_km_per_s": 3.0, "lifetime_ps": 22, "percent_of_heat": 2.0}], "heat_capacity_weighted_anharmonic_linewidth_percent_of_frequency": 3.1, "cubic_forces_at_classical_thermal_displacements_percent_of_harmonic": 17, "four_phonon_percent_of_heat_carrying_phonons_scattering": 10, "tunnelling_percent_of_conductivity": 15}, "structure": {"cell": {"a": 5.096, "b": 8.629, "c": 8.284, "beta": 118.62}, "sites": [["Mg", "2a", 0, 0, 0], ["H", "4e", 0.4318, 0.0111, 0.6408], ["Se", "4e", 0.3322, 0.6819, 0.2806], ["O", "4e", 0.0505, 0.6295, 0.3068], ["O", "4e", 0.3067, 0.6366, 0.7183], ["O", "4e", 0.3118, 0.5856, 0.0928], ["O", "4e", 0.3458, 0.1468, 0.0419]], "relaxed_in": "r²SCAN", "starting_structure": "a measured one from the Crystallography Open Database"}, "ground_state": {"method": "r²SCAN", "program": "dft", "energy_above_hull_meV_per_atom": 9, "magnetic_order": "none"}, "notes_on_the_results": {"notes": ["The isotopes' scattering is by Tamura's formula, with each atom's density of modes from our own sum over 12,820 wavevectors, in place of phono3py's widths.", "The four-phonon rates are our own sum of the golden rule. Beside the quartic constants, their amplitude has the cubic ones in second order, which cancel much of the quartic term where stiff bonds swing.", "Resonances, which the three-phonon rates already count, are subtracted from the four-phonon ones, and a rate that then falls below zero is set to zero.", "The direction of the lowest principal value lies 8° from the normal to a and b.", "The conductivity would be 10% higher without four-phonon scattering, and unchanged in the relaxation-time approximation.", "Our own correction for the longest sound waves, which phono3py's mesh samples poorly, gives 13% of the conductivity.", "The grains' walls are taken to scatter every phonon. The conductivity in grains includes 0.36 W/(m K) of tunnelling, which was calculated again with the walls' scattering added to the modes' widths. The values by axis within one grain include tunnelling.", "Tunnelling isn't calculated again for the mean values without four-phonon scattering and with one isotope of each element, but is held at 0.36 W/(m K).", "By the fitted force constants, the lowest optical mode at Γ is 52 cm⁻¹, with 54% of its kinetic energy on Se and 45% on O (15% on O1 and 14% on O2); and the lowest mode of the waves that double the cell, at q = (0, 1/2, 0), is 43 cm⁻¹, with 47% of its kinetic energy on Se and 47% on O (17% on O3 and 15% on O1). A mode can be low because its atoms are heavy, so these shares needn't show which atom is held most loosely.", "A separate calculation of its harmonic spectrum, by frozen waves, found no imaginary mode at its own wavevectors."]}, "run_times": {"this_property": ["Drawing of randomly displaced supercells: 3 s on 4 vCPUs (Intel Xeon).", "r²SCAN single point, 74 runs: from 7 s (78 atoms, 4 k-points) to 22 s (130 atoms, 4 k-points) on 16 vCPUs (AMD EPYC), summing to 16 min.", "r²SCAN DFPT permittivity and Born charges with their ground state (26 atoms, 36 k-points, further k-points of its own for the field's response): 19 s on 16 vCPUs (AMD EPYC).", "phono3py and our own script, phonon Boltzmann transport with three-phonon scattering and randomly sampled four-phonon processes, after a fit of force constants to given forces (26 atoms, 225 three-phonon q-points): 28 min on 16 vCPUs (AMD EPYC).", "Together these used 12 vCPU-hours."]}}